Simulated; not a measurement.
{"formula": "Ca2MoO4F", "space_group": "C2/m", "property": "Bader charges", "method": {"name": "r²SCAN+U (U = 2.7 eV on Mo), with Bader's analysis of the density", "program": "our DFT code", "known_error": "In our tests on over 100 crystals, our DFT code's and VASP's mean charges of an element differed by 0.01 e in the median, and by about 0.3 e at most, in perchlorates, where our DFT code's match a calculation with all the electrons."}, "notes": ["Sites are numbered by element in the order of the structure's list, and are given only where an element's atoms differ by 0.05 e or more.", "A Bader charge is not an oxidation state: in a salt it's usually smaller, and in an alloy it also counts how the atoms share the space.", "Our own script averages the atoms' charges, and gives any maximum of the density on a bond between two like atoms of a non-metal or metalloid to those atoms.", "The remaining notes are on the crystal's structure and ground state.", "The gap in r²SCAN+U may be too narrow, but a U on Mo or W can also open a gap in a crystal that is really a metal.", "r²SCAN+U can choose the wrong magnetic order, or give one to a crystal that really has none.", "A U can give moments to a compound with one d electron that really has none, as it does the metal SrVO₃, and VO₂, whose ions really pair."], "caution": "The crystal's structure or ground state is in some doubt; see the notes after the results.", "values": {"mean_charges_e": {"Ca": 1.61, "Mo": 2.58, "O": -1.24, "F": -0.84}, "charges_of_unlike_sites_e": {"O1": -1.22, "O2": -1.27}, "mean_basin_volumes_Å3": {"Ca": 11.0, "Mo": 9.7, "O": 12.8, "F": 12.3}}, "structure": {"cell": {"a": 9.96, "b": 3.184, "c": 6.665, "beta": 115.56}, "sites": [["Ca", "4i", 0.1787, 0, 0.693], ["Mo", "2a", 0, 0, 0], ["O", "4i", 0.1466, 0, 0.2921], ["O", "4i", 0.3882, 0, 0.0599], ["F", "2d", 0, 0.5, 0.5]], "relaxed_in": "r²SCAN+U (U = 2.7 eV on Mo)", "starting_structure": "a calculated one from the Alexandria database"}, "ground_state": {"method": "r²SCAN+U", "program": "our DFT code", "energy_above_hull_meV_per_atom": 78, "magnetic_order": "antiferromagnetic"}, "notes_on_the_results": {"notes": ["The remaining notes are on the crystal's structure and ground state.", "In its magnetic order, a distortion shifts atoms by up to 0.06 Å, which is averaged out in the structure that is given.", "A U works against bonds between atoms of Mo or W, and favours moments in their place. In this crystal, atoms of Mo or W have moments, and their polyhedra share edges or faces. Not all such neighbours really bond. But if these do, their moments, their couplings and the gap may be false, and a form with shorter bonds may be more stable. An oxide may also seem much more stable than it is: of 36 with such moments, the U lowered the energy above the hull in 28, and by over 100 meV per atom in 11."]}, "run_times": {"this_property": ["Our DFT code, r²SCAN+U single point with Bader charges (32 atoms, 120 k-points, spin-polarised): 58 s on 16 vCPUs (AMD EPYC)."]}}